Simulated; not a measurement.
{"formula": "ZrNi8Au3", "space_group": "R3m", "property": "orbital make-up of the electronic states", "method": {"name": "r²SCAN, with Löwdin's projections of the states", "program": "our DFT code", "known_error": "In our tests on 61 crystals, our DFT code and VASP agreed within 0.05 eV on a centre and 1 point on a share nine times in ten, but another choice of orbitals often changes a share by 10 to 60% of itself, and typically moves a centre by 0.1 eV, or by 0.3 for an early metal's d and 0.7 for a metal's p."}, "notes": ["Our DFT code projects the states on free atoms' orbitals, made orthogonal by Löwdin's method, and our own script averages over energy, so counts and shares are approximate.", "A shell's centre is the mean energy of the middle 80% of its filled states, over all its element's atoms, and its marks are the means around their 10% and 90% points. Its count includes its share of the bonds, so a formally empty shell has one too.", "Energies are from the Fermi level, and states are counted down to −12 eV, or −17 for Zr 4d. A shell may have gaps between its marks, so its centre is a mean and needn't be a level. Weight in a distant band can pull a mark far out, and the centre too.", "Densities of states are of both spins, and are converged to about 5%, except beside narrow peaks and in dips. Those at the Fermi level are averaged over about 0.1 eV, so beside a steep edge they take in its tail.", "The rest of the states lies in shells that aren't named, such as most elements' outer s, or in no orbital, as between the atoms. Most metals' empty p shells aren't projected on, so their neighbours' counts and shares take in part of that weight.", "These states are calculated without spin–orbit coupling, which would split Au 5d.", "The remaining notes are on the crystal's structure and ground state.", "r²SCAN can give a metal moments that are too large, or that the real one lacks, and can choose the wrong order."], "values": {"filled_shells": {"Zr 4d": {"electrons_per_atom": 3.2, "centre_eV": -3.05, "lower_mark_eV": -6.0, "upper_mark_eV": -0.8}, "Ni 3d": {"electrons_per_atom": 8.9, "centre_eV": -1.82, "lower_mark_eV": -3.8, "upper_mark_eV": -0.5}, "Au 5d": {"electrons_per_atom": 9.7, "centre_eV": -4.88, "lower_mark_eV": -6.2, "upper_mark_eV": -2.2}}, "states_at_the_fermi_level_per_eV_per_atom": 0.71, "mean_states_per_eV_per_atom_in_ranges_from_the_fermi_level": {"−1.5 to 0 eV": 1.99, "−0.3 to 0 eV": 0.92, "0 to 0.3 eV": 0.68, "0 to 1.5 eV": 0.56}, "shares_at_the_fermi_level_percent": {"Ni 3d": 74, "Zr 4d": 6, "Au 5d": 5, "the rest": 15}, "states_at_the_fermi_level_per_eV_per_atom_of_its_element": {"Zr 4d": 0.49, "Ni 3d": 0.79, "Au 5d": 0.13}}, "structure": {"cell": {"a": 4.789, "c": 23.363}, "sites": [["Zr", "3a", 0, 0, 0], ["Ni", "3a", 0, 0, 0.1871], ["Ni", "3a", 0, 0, 0.6876], ["Ni", "9b", 0.1667, 0.8333, 0.2705], ["Ni", "9b", 0.1663, 0.8337, 0.7706], ["Au", "3a", 0, 0, 0.3746], ["Au", "3a", 0, 0, 0.5005], ["Au", "3a", 0, 0, 0.875]], "relaxed_in": "r²SCAN", "starting_structure": "a calculated one from the Alexandria database"}, "ground_state": {"method": "r²SCAN", "program": "our DFT code", "energy_above_hull_meV_per_atom": 95, "magnetic_order": "ferromagnetic"}, "notes_on_the_results": {"notes": ["Within 1.5 eV of the Fermi level the density of states, per eV and atom and averaged over about 0.1 eV, is highest (2.76) at −1.05 eV. It stays above half of that from −1.73 to −0.28 eV, which reaches beyond those 1.5 eV. Within 1.5 eV of the Fermi level it is lowest (0.38) at the upper end of that range."]}, "run_times": {"this_property": ["Our DFT code, r²SCAN single point with density of states (12 atoms, 9×9×9 k-mesh, 16×16×16 k-mesh for the density of states, spin-polarised): 5.5 min on 16 vCPUs (Intel Xeon)."]}}